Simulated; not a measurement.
{"formula": "Cs4AuI2Br", "space_group": "P2/m", "property": "relaxed structure and formation energy", "method": {"name": "r²SCAN+rVV10", "program": "our DFT code"}, "notes": ["A learned potential took the relaxation's first steps, and DFT finished it. No distortion of lower symmetry was looked for, except any that an order of spins or orbitals brings, so the crystal may be unstable against one.", "The values with spin–orbit coupling rest on a further run, with no atom moved. All the others leave it out. In our tests on six compounds, our DFT code and VASP differed by 0.01 eV per atom on average in the coupling's effect on the formation energy.", "The hull is built from a list of measured and predicted phases of these elements, in the same method. Most of those were relaxed by a learned potential and then loosely by DFT, which in a few left the potential's cell as it was.", "In our tests the cohesive energies of 22 transition metals missed by 0.4 eV per atom on average, and a compound carries its elements' errors in proportion.", "A label such as Cs1 counts that element's sites, in the structure's order.", "The formation energy is relative to bcc Cs, fcc Au, solid I₂ and solid Br₂.", "Our list of phases has no other structure of this formula, so none was compared.", "In our tests on compounds of Rh, Ir, Pd, Pt or Au with oxygen or a halogen, the gap in r²SCAN+rVV10 was typically 30 to 50% narrower than HSE06's, which may itself be too wide."], "values": {"formation_energy_eV_per_atom": -1.434, "energy_above_hull_meV_per_atom": 63, "cohesive_energy_eV_per_atom": 2.85, "band_gap_eV": 3.67, "gap_is_direct": false, "least_direct_gap_eV": 3.71, "density_g_per_cm3": 4.31, "volume_Å3_per_atom": 51.18, "magnetic_order": "none", "formation_energy_with_spin_orbit_eV_per_atom": -1.41, "band_gap_with_spin_orbit_eV": 3.58, "least_direct_gap_with_spin_orbit_eV": 3.58, "dimensions_of_bonding": 3, "is_polar": false, "nearest_neighbours_Å": {"Cs–Au": 3.62, "Cs–Br": 3.62, "Cs–I": 3.8}, "neighbours": {"Cs1": "1 Au at 3.62 Å, 2 Br at 3.63 Å and 3 I at 3.81 Å", "Cs2": "2 Au at 3.62 Å, 1 Br at 3.62 Å and 3 I (1 at 3.80 and 2 at 3.81 Å)", "Au": "6 Cs at 3.62 Å [octahedron]", "I1": "6 Cs (2 at 3.80 and 4 at 3.81 Å)", "I2": "6 Cs at 3.81 Å", "Br": "6 Cs (2 at 3.62 and 4 at 3.63 Å)"}, "lowest_mixture_of_other_formulas": [{"formula": "CsI", "space_group": "Pm-3m", "share_of_atoms": 0.5, "formation_energy_eV_per_atom": -1.802, "structure_is_from": "the Materials Project"}, {"formula": "CsBr", "space_group": "Pm-3m", "share_of_atoms": 0.25, "formation_energy_eV_per_atom": -2.06, "structure_is_from": "the Materials Project"}, {"formula": "CsAu", "space_group": "Cmcm", "share_of_atoms": 0.25, "formation_energy_eV_per_atom": -0.321, "structure_is_from": "Alexandria"}], "energy_above_that_mixture_meV_per_atom": 63}, "structure": {"cell": {"a": 9.104, "b": 5.25, "c": 9.084, "beta": 109.45}, "sites": [["Cs", "2m", 0.2557, 0, 0.7687], ["Cs", "2n", 0.2436, 0.5, 0.2314], ["Au", "1a", 0, 0, 0], ["I", "1f", 0, 0.5, 0.5], ["I", "1g", 0.5, 0, 0.5], ["Br", "1e", 0.5, 0.5, 0]], "relaxed_in": "r²SCAN+rVV10", "before_relaxation": {"source": "a calculated one from the Alexandria database", "space_group": "P2/m", "cell": {"a": 9.338, "b": 5.378, "c": 9.353, "beta": 109.33}, "sites": [["Cs", "2m", 0.256, 0, 0.7648], ["Cs", "2n", 0.2472, 0.5, 0.2362], ["Au", "1a", 0, 0, 0], ["I", "1f", 0, 0.5, 0.5], ["I", "1g", 0.5, 0, 0.5], ["Br", "1e", 0.5, 0.5, 0]]}}, "notes_on_the_results": {"notes": ["The CsAu in the mixture lies 4 meV per atom below a measured form, which is in space group Pm-3m (COD 1517937).", "No moments survive from a start with parallel spins.", "The band gap is indirect, from the zone-boundary point k = (0.5, 0.5, 0) to the zone-boundary point k = (0.5, 0, 0). The least direct gap lies at the zone-boundary point k = (0.5, 0.5, 0). Here k is in the reciprocal axes of the conventional cell."], "on_the_method": {"known_error": "On compounds with a large volume per atom in our tests, it missed measured formation enthalpies by 0.06 eV per atom and volumes by 1.7% on average. Its competing phases and elements may have used any of our builds. Put on one zero, their energies agreed within 0.13 meV per atom in nine of ten, but about one magnetic run in fifty ended in another state."}}, "run_times": {"relaxation_and_ground_state": ["The learned potential PET-MAD, first guess at the structure, which DFT may not use (8 atoms): 9 s on 4 vCPUs (AMD EPYC).", "Our DFT code, r²SCAN+rVV10 single point, 2 runs (8 atoms): 7 s (16 k-points) and 16 s (32 k-points, spin-polarised) on 4 vCPUs (Intel Xeon).", "Our DFT code, r²SCAN+rVV10 relaxation, 2 runs (8 atoms): 6 s (96 k-points, 2 steps) and 17 s (32 k-points, 6 steps) on 16 vCPUs.", "Our DFT code, r²SCAN+rVV10 single point with band energies, 2 runs (8 atoms, 32 k-points): 6 s (bands at 50 k-points) and 9 s (bands at 78 k-points) on 16 vCPUs (AMD EPYC).", "Our DFT code, r²SCAN+rVV10+SOC single point with band energies (8 atoms, 16 k-points, bands at 10 k-points): 8 s on 16 vCPUs (AMD EPYC).", "Together these used 14 vCPU-minutes."]}}